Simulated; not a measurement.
{"formula": "CrRh6Ga5", "space_group": "Cmmm", "property": "Bader charges", "method": {"name": "r²SCAN, with Bader's analysis of the density", "program": "our DFT code", "known_error": "In our tests on over 100 crystals, our DFT code's and VASP's mean charges of an element differed by 0.01 e in the median, and by about 0.3 e at most, in perchlorates, where our DFT code's match a calculation with all the electrons."}, "notes": ["Sites are numbered by element in the order of the structure's list, and are given only where an element's atoms differ by 0.05 e or more.", "A Bader charge is not an oxidation state: in a salt it's usually smaller, and in an alloy it also counts how the atoms share the space.", "Our own script averages the atoms' charges, and gives any maximum of the density on a bond between two like atoms of a non-metal or metalloid to those atoms.", "Electrons between the atoms, as in an electride, count as an atom's unless the density has a maximum there.", "The remaining notes are on the crystal's structure and ground state.", "r²SCAN can give a metal moments that are too large, or that the real one lacks, and can choose the wrong order."], "values": {"mean_charges_e": {"Cr": 0.95, "Rh": -0.69, "Ga": 0.64}, "charges_of_unlike_sites_e": {"Rh1": -0.73, "Rh2": -0.67, "Ga1": 0.62, "Ga2": 0.61, "Ga3": 0.68}, "mean_basin_volumes_Å3": {"Cr": 9.9, "Rh": 16.4, "Ga": 10.9}}, "structure": {"cell": {"a": 4.254, "b": 12.76, "c": 6.003}, "sites": [["Cr", "2a", 0, 0, 0], ["Rh", "4l", 0, 0.5, 0.2572], ["Rh", "8n", 0, 0.1696, 0.2518], ["Ga", "2d", 0, 0, 0.5], ["Ga", "4i", 0, 0.3387, 0], ["Ga", "4j", 0, 0.334, 0.5]], "relaxed_in": "r²SCAN", "starting_structure": "a calculated one from the Alexandria database"}, "ground_state": {"method": "r²SCAN", "program": "our DFT code", "energy_above_hull_meV_per_atom": 0, "magnetic_order": "antiferromagnetic"}, "run_times": {"this_property": ["Our DFT code, r²SCAN single point with Bader charges (24 atoms, 288 k-points, spin-polarised): 65 s on 16 vCPUs (AMD EPYC)."]}}